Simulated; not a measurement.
{"formula": "KFe(SO4)F", "space_group": "C2/c", "property": "relaxed structure and formation energy", "method": {"name": "r²SCAN+U (U = 2.5 eV on Fe)", "program": "dft", "known_error": "On oxides and halides with a U in our tests, it missed measured formation enthalpies by 0.03 eV per atom and volumes by 1% on average. Its competing phases and elements may have used any of our builds. Put on one zero, their energies agreed within 0.13 meV per atom in nine of ten, but about one magnetic run in fifty ended in another state."}, "notes": ["A learned potential took the relaxation's first steps, and DFT finished it. No distortion of lower symmetry was looked for, except any that an order of spins or orbitals brings, so the crystal may be unstable against one.", "The hull is built from a list of measured and predicted phases of these elements, in the same method. Most of those were relaxed by a learned potential and then loosely by DFT, which in a few left the potential's cell as it was.", "The energies of the metals with a U, and of O₂, F₂ and Cl₂, each have a shift that is fitted to measured formation enthalpies.", "In our tests on fluorides of Cr and Co, the method favoured the metal's higher valence by about 0.2 eV per metal atom, which bears on the energy above the hull.", "A label such as K1 counts that element's sites, in the structure's order.", "The formation energy is relative to bcc K, Fe's fitted energy, orthorhombic S₈, O₂'s fitted energy and F₂'s fitted energy.", "Its gap is called direct or indirect in the zone of the magnetic cell, which is twice as large as the crystal's primitive cell and folds its bands.", "In our tests on oxides, the gap in r²SCAN with a U missed measured ones by 0.5 eV on average, and was about as often too wide as too narrow.", "r²SCAN+U can choose the wrong magnetic order, or give one to a crystal that really has none."], "caution": "Some of these results are doubtful; see the notes after them.", "values": {"formation_energy_eV_per_atom": -2.041, "energy_above_hull_meV_per_atom": 0, "band_gap_eV": 3.37, "gap_is_direct": true, "least_direct_gap_eV": 3.37, "density_g_per_cm3": 3.15, "volume_Å3_per_atom": 13.84, "magnetic_order": "antiferromagnetic", "kind_of_order_is_decided_in_this_method": true, "net_moment_μB_per_formula_unit": 0.0, "dimensions_of_bonding": 3, "is_polar": false, "nearest_neighbours_Å": {"S–O": 1.46, "Fe–F": 1.96, "Fe–O": 2.07, "K–F": 2.61, "K–O": 2.66}, "neighbours": {"K1": "7 O at 2.67 to 3.13 Å and 2 F at 2.80 and 3.02 Å [1 more O at 3.47 Å]", "K2": "2 F at 2.61 and 2.72 Å and 6 O at 2.66 to 3.17 Å [1 more O at 3.36 Å]", "Fe1 and Fe3": "2 F at 1.96 to 2.01 Å and 4 O at 2.14 to 2.40 Å [FeF₂O₄ octahedron, uneven bonds, angles 73 to 101°]", "Fe2": "4 O (2 at 2.07 and 2 at 2.15 Å) and 2 F at 2.11 Å [FeO₄F₂ octahedron, angles 75 to 99°]", "S1 and S2": "4 O at 1.46 to 1.51 Å", "O1, O2 and O8": "1 S at 1.48 to 1.49 Å, 1 Fe at 2.07 to 2.14 Å (S–O–Fe 133 to 141°) and 1 K at 2.79 to 2.89 Å", "O3 and O6": "1 S at 1.51 Å, 2 Fe at 2.15 to 2.40 Å and 1 K at 3.13 to 3.17 Å", "O4": "1 S at 1.46 Å and 3 K (1 at 2.66, 1 at 2.67 and 1 at 3.10 Å)", "O5": "1 S at 1.46 Å and 3 K (1 at 2.72, 1 at 2.88 and 1 at 2.99 Å)", "O7": "1 S at 1.48 Å, 1 Fe at 2.18 Å (S–O–Fe 129°) and 2 K at 2.81 and 2.94 Å", "F1 and F2": "2 Fe at 1.96 to 2.11 Å (119 to 121° apart) and 2 K at 2.61 to 3.02 Å"}, "shortest_distances_of_other_pairs_Å": {"K–S": 3.35, "Fe–Fe": 3.47, "K–Fe": 3.67}, "lowest_mixture_of_other_formulas": [{"formula": "K2SO4", "space_group": "Pnma", "share_of_atoms": 0.438, "formation_energy_eV_per_atom": -2.132, "structure_is_from": "the Materials Project"}, {"formula": "FeSO4", "space_group": "Cmcm", "share_of_atoms": 0.375, "formation_energy_eV_per_atom": -1.642, "structure_is_from": "the Materials Project"}, {"formula": "FeF2", "space_group": "P4_2/mnm", "share_of_atoms": 0.188, "formation_energy_eV_per_atom": -2.537, "structure_is_from": "the Materials Project"}], "energy_above_that_mixture_meV_per_atom": -17}, "measured": ["Measured on KFeSO4F (Pna21): volume 14.60 Å³/atom (295 K, diffraction)."], "structure": {"cell": {"a": 13.841, "b": 8.562, "c": 14.955, "beta": 91.49}, "sites": [["K", "8f", 0.1262, 0.1159, 0.4178], ["K", "8f", 0.1298, 0.3682, 0.9486], ["Fe", "4e", 0, 0.4226, 0.25], ["Fe", "4e", 0, 0.8282, 0.25], ["Fe", "8f", 0.2488, 0.3781, 0.2475], ["S", "8f", 0.1087, 0.1214, 0.1432], ["S", "8f", 0.1354, 0.3669, 0.6143], ["O", "8f", 0.0436, 0.0152, 0.6538], ["O", "8f", 0.0486, 0.2637, 0.1498], ["O", "8f", 0.055, 0.371, 0.6808], ["O", "8f", 0.0918, 0.3583, 0.5246], ["O", "8f", 0.1545, 0.1144, 0.0561], ["O", "8f", 0.185, 0.1222, 0.217], ["O", "8f", 0.1936, 0.4884, 0.1249], ["O", "8f", 0.198, 0.2302, 0.6321], ["F", "8f", 0.1291, 0.4183, 0.3139], ["F", "8f", 0.1342, 0.1629, 0.8199]], "relaxed_in": "r²SCAN+U (U = 2.5 eV on Fe)", "before_relaxation": {"source": "a calculated one from the Materials Project", "space_group": "C2/c", "cell": {"a": 13.834, "b": 8.442, "c": 14.943, "beta": 91.63}, "sites": [["K", "8f", 0.126, 0.1146, 0.4163], ["K", "8f", 0.1316, 0.3693, 0.9467], ["Fe", "4e", 0, 0.4255, 0.25], ["Fe", "4e", 0, 0.832, 0.25], ["Fe", "8f", 0.2477, 0.3763, 0.2473], ["S", "8f", 0.1091, 0.1202, 0.1425], ["S", "8f", 0.136, 0.3676, 0.614], ["O", "8f", 0.0458, 0.0206, 0.6521], ["O", "8f", 0.0474, 0.2616, 0.1509], ["O", "8f", 0.0556, 0.3697, 0.6799], ["O", "8f", 0.0931, 0.3575, 0.5243], ["O", "8f", 0.154, 0.116, 0.0554], ["O", "8f", 0.1858, 0.121, 0.2159], ["O", "8f", 0.1929, 0.4848, 0.1248], ["O", "8f", 0.1999, 0.2311, 0.6324], ["F", "8f", 0.1285, 0.4172, 0.3134], ["F", "8f", 0.1348, 0.1632, 0.8183]]}}, "notes_on_the_results": {"notes": ["Through their 4 O and 2 F, Fe1 and Fe2 each share an edge with 1 Fe, and corners with 2 Fe (Fe–F–Fe 119 to 121°) and 4 S. Through its 4 O and 2 F, Fe3 shares corners with 4 Fe (Fe–F/O–Fe 119 to 129°) and 4 S. Through its 4 O, each S shares corners with 4 Fe. That count leaves out K.", "Another structure of this formula, in space group Pna2_1, lies 2 meV per atom above the crystal, which counts as a tie, and its volume is about 6% larger.", "The relaxed crystal is itself among the listed phases, one from the Materials Project, and the Materials Project or the COD lists a sample in its space group.", "Occupations of the d shells' natural orbitals, out of 1 for each spin, with U = 2.5 eV on Fe: Fe1, majority 1.00 × 3, 0.99 × 2 and minority 0.99, 0.10, 0.07, 0.03 × 2; Fe2, majority 1.00 × 3, 0.99 × 2 and minority 0.99, 0.09, 0.07, 0.03 × 2; Fe3, majority 1.00 × 3, 0.99 × 2 and minority 0.99, 0.11, 0.05, 0.03 × 2.", "The electrons with a U may settle in several states, and this is the lowest that a search found in this cell."]}, "run_times": {"relaxation_and_ground_state": ["The learned potential PET-OMat, first guess at the structure, which DFT may not use (64 atoms): 20 s on 4 vCPUs (AMD EPYC).", "r²SCAN+U single point, 71 runs: from 11 s (64 atoms, 16 k-points, light settings) to 3.5 min (128 atoms, 24 k-points, spin-polarised) on 16 vCPUs (AMD EPYC), summing to 57 min.", "r²SCAN+U search for the lowest filling of the orbitals, 2 runs (4 k-points, spin-polarised, light settings): 2.9 min (128 atoms) and 4.5 min (64 atoms) on 16 vCPUs (AMD EPYC).", "r²SCAN+U relaxation (64 atoms, 16 k-points, spin-polarised, 7 steps): 69 s on 16 vCPUs (AMD EPYC).", "r²SCAN+U single point with band energies, 2 runs (128 atoms, 24 k-points, spin-polarised): 6.3 min (bands at 30 k-points) and 7.4 min (bands at 41 k-points) on 16 vCPUs (AMD EPYC).", "Together these used 21 vCPU-hours."]}}